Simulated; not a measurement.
{"formula": "Au2Zn2Sn", "space_group": "P4/mbm", "property": "Mössbauer parameters", "of": {"nucleus": "197Au"}, "method": {"name": "r²SCAN", "program": "dft", "known_error": "Those of linear gold(I) were 11 to 38% too small, and those of square-planar gold(III) up to 1.9 mm/s off, most of all where the measured one is near zero."}, "notes": ["Spin–orbit coupling is left out, which can move the gradients at and beside Au and Sn. In our tests it moved some heavy elements' by next to nothing, and Bi's in Bi₂Se₃ by over half.", "The line was fitted to shifts from −1.47 to +2.45 mm/s, so one outside that range may be further off."], "values": {"sites": {"Au": {"isomer_shift_mm_per_s": null, "quadrupole_splitting_mm_per_s": -1.64, "Vzz_1e21_V_per_m2": -14.5, "asymmetry": 0.66, "Vzz_axis": "along c (towards a neighbouring Au)"}}}, "structure": {"cell": {"a": 7.878, "c": 2.916}, "sites": [["Au", "4g", 0.1699, 0.6699, 0], ["Zn", "4h", 0.3745, 0.8745, 0.5], ["Sn", "2a", 0, 0, 0]], "relaxed_in": "r²SCAN", "starting_structure": "a calculated one from the Alexandria database"}, "ground_state": {"method": "r²SCAN", "program": "dft", "energy_above_hull_meV_per_atom": 81, "magnetic_order": "none"}, "notes_on_the_results": {"notes": ["The parameters are for atoms at rest. Velocities are for the γ ray of 77.3 keV. The splitting has the sign of eQVzz, for the ground level's tabulated quadrupole moment Q of +547 mb (Stone, IAEA, INDC(NDS)-0833, 2021).", "At Au the isomer shift comes out as +2.90 mm/s.", "By Löwdin's projections in the DFT code, Au's d orbitals hold 9.73 electrons, and dxy + dx²−y² − (dxz + dyz)/2 − dz² is −0.02, with z along the axis of Vzz. These counts move charge from anions to cations, so they compare only between sites with like neighbours, and to about 0.03 electron. A positive imbalance makes Vzz more positive, but uneven p orbitals, which aren't counted, often outweigh it.", "The isomer shift is against a source in Pt, from the density at the nucleus by a straight line that is fitted to the measured shifts of 12 sites. It misses those by nearly a fifth of their range, so the shift isn't given as a value."]}, "run_times": {"this_property": ["r²SCAN single point with electric field gradients (10 atoms, 2,176 k-points): 2.5 min on 4 vCPUs (Intel Xeon).", "r²SCAN single point with electric field gradients on a coarser k-mesh as a check (10 atoms, 960 k-points): 36 s on 4 vCPUs (Intel Xeon).", "r²SCAN single point (10 atoms, 500 k-points): 47 s on 4 vCPUs (Intel Xeon).", "Together these used 16 vCPU-minutes."]}}